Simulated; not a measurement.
{"material": "amorphous SiO₂/largely crystalline HfO₂ with an oxide layer of 75% Be and 25% Ce", "family": "dipole layers between amorphous silica and largely crystalline hafnia", "design": {"dopant": "Be", "codopant": "Ce", "share": 25}, "added_cations_1e14_per_cm2": {"Be": 5.44, "Ce": 1.81}, "method": "Learned potentials made this structure. NEP89 quenched the two films, and PET-MAD relaxed them, and then, with every mass set to 25 u, melted the middle of the stack at 5000 K, held it at 3200 K for 4.5 ps, cooled it to 1400 K in 9 ps and then to 100 K, and relaxed it. r²SCAN at 500 eV (PAW, Γ point, dipole correction) then relaxed it for up to 12 steps, towards 0.12 eV/Å. Atoms tagged 0 stayed where the potentials put them, and those tagged 2 moved as one body. The undoped stacks' and crystalline oxides' values were calculated beforehand in the DFT code, with the same PAW files. A threshold shift is the vacuum step of a blank, which is the same stack with a layer of HfO₂, less this stack's.", "check_against_measurements": "This method missed its check: for six elements, differences between mean shifts were 0.32 V off, where 0.25 was allowed and predicting no change gives 0.44. That supports a large change's direction, and not its size. The other quantities are unchecked. No measured shift was compared for Be. No measured shift was compared for Ce.", "limits": "There is no silicon channel, gate metal or fixed charge, and the layer was put at the interface by hand. The potentials have no explicit long-range electrostatics. PET-MAD's energies favour large dipoles more than r²SCAN's do, so it probably exaggerates differences between layers. The slab's free faces can set its gap. The melt's height is fixed by an assumed volume for each oxide, which the added thickness mostly repeats.", "note": "This is one small glass. Its step scatters from glass to glass by 0.6 to 1.2 V, depending on the layer, so only the mean of many is a prediction. A state's shares are as the DFT code divides it among the atoms, and another division would give other shares.", "zero_of_the_shifts": "The blank only adds HfO₂ to HfO₂, which should shift nothing, yet its vacuum step lies 0.26 ± 0.05 V from that of the stack with no layer, for an unknown cause. So the zero of these shifts is unsure by about that much, and those from the blank were mostly more negative than the measured ones. This layer's mean shift is negative from the blank and positive from the stack with no layer, so the calculation doesn't show which way it moves a threshold.", "threshold_shift_of_all_cells_V": {"mean": -0.1, "standard_error": 0.067, "cells": 124, "mean_from_the_stack_with_no_layer": 0.153}, "r2SCAN": {"vacuum_step_hafnia_less_silica_eV": -1.315, "slab_gap_eV": 0.934, "highest_filled_state_shares": {"Si": 0.01, "O": 0.95, "Hf": 0.03, "Be": 0.01, "Ce": 0.0}, "lowest_empty_state_shares": {"Si": 0.0, "O": 0.03, "Hf": 0.0, "Be": 0.0, "Ce": 0.97}, "threshold_shift_V": -0.193, "largest_force_left_eV_per_angstrom": 0.112, "dopants": {"Be": {"effective_coordination_number": 3.33, "oxygen_bond_angstrom": 1.575, "share_of_its_oxygens_on_Si": 0.53, "share_of_its_oxygens_on_Hf": 0.47}, "Ce": {"effective_coordination_number": 5.7, "oxygen_bond_angstrom": 2.32, "share_of_its_oxygens_on_Si": 0.67, "share_of_its_oxygens_on_Hf": 0.42}}, "Si_O_Si_bridges": 41, "oxygens_on_one_Si": 14, "O_O_bonds": 0}, "structure_from_the_learned_potentials": {"cell_angstrom": [10.5, 10.5, 28.0], "elements": "Si O O O O O O Si O Si O O Si O Si Si O O O O O O O Si O Si Si Si O Si O O Si O Si O O O Si Si O O O O O O Si Si O O O O O O Si Si O O O O O Si Si O O O O Si O Si O Si O Hf Hf O Hf Hf Hf O O Hf Hf O O Hf Hf O Hf O O O O O O O Hf O Hf Hf O O O Hf O O O O O O Hf O O Hf O O O Hf O O O Hf O O O Hf O Hf O O O O O O O Hf Hf O Hf Hf O O O O O Be O O Be O O O Be O Ce O Be Be O O Be Ce", "tags": "000101010101000101100110101010011100000101101001111000110010110010111110122221212221221211212122211112212211221111111222222112211121212112212111111111111111111111", "positions_angstrom": [[4.192, 7.309, 6.218], [10.113, 2.678, 6.894], [5.676, 0.878, 5.096], [5.503, 2.748, 11.78], [7.445, 2.252, 6.601], [4.659, 8.354, 12.82], [2.158, 2.069, 6.372], [5.828, 7.873, 11.828], [2.629, 6.923, 5.99], [2.324, 7.274, 14.559], [1.363, 6.406, 8.318], [1.813, 5.582, 10.768], [7.486, 5.762, 8.552], [6.693, 7.176, 8.439], [5.198, 10.013, 5.915], [8.301, 0.342, 9.768], [8.448, 8.192, 6.351], [7.687, 5.276, 10.051], [7.914, 4.179, 12.409], [10.499, 6.681, 5.951], [5.989, 3.708, 5.228], [3.351, 2.939, 10.431], [2.343, 8.126, 10.336], [3.377, 1.341, 7.168], [9.642, 8.673, 13.339], [1.363, 6.176, 6.691], [0.09, 1.014, 11.613], [5.959, 2.256, 5.978], [7.115, 8.695, 12.421], [1.162, 3.162, 7.054], [6.44, 9.789, 6.936], [1.313, 6.241, 15.249], [2.411, 6.616, 9.66], [9.459, 0.113, 10.854], [8.837, 1.728, 7.198], [5.156, 6.067, 5.858], [8.263, 9.516, 8.754], [6.666, 4.734, 7.598], [5.213, 7.354, 9.056], [0.323, 5.052, 14.676], [4.788, 8.552, 5.312], [5.55, 0.439, 12.948], [4.069, 6.25, 9.636], [4.737, 2.256, 7.078], [6.951, 0.756, 10.614], [1.644, 3.34, 8.61], [6.424, 5.077, 6.004], [6.432, 1.428, 12.016], [10.055, 2.351, 12.256], [7.804, 6.569, 18.58], [1.64, 8.721, 14.208], [8.926, 6.031, 7.869], [8.643, 1.626, 8.806], [3.774, 10.405, 6.584], [3.884, 2.941, 11.948], [7.596, 5.517, 11.664], [4.245, 7.67, 7.815], [7.83, 5.786, 5.503], [5.432, 8.373, 10.314], [1.404, 4.589, 6.367], [7.585, 7.777, 14.719], [8.329, 7.881, 13.225], [8.938, 6.659, 6.358], [8.978, 0.225, 6.586], [0.915, 10.462, 12.572], [2.813, 1.052, 8.665], [8.62, 6.614, 12.265], [2.211, 2.212, 9.608], [1.194, 1.382, 10.494], [2.114, 5.353, 12.338], [6.134, 6.277, 11.857], [8.029, 9.513, 7.144], [4.75, 6.348, 18.004], [9.584, 1.311, 22.478], [4.336, 9.144, 21.376], [0.838, 7.706, 22.901], [6.085, 1.309, 22.478], [8.0, 2.678, 17.378], [9.584, 6.56, 22.476], [7.478, 1.117, 18.498], [2.586, 8.028, 21.084], [7.834, 9.147, 21.38], [2.586, 6.557, 22.474], [4.364, 1.12, 18.275], [0.832, 5.265, 22.843], [0.835, 3.894, 21.375], [9.519, 5.347, 18.807], [7.83, 5.267, 22.85], [9.382, 10.302, 18.623], [7.291, 5.4, 16.497], [7.836, 2.46, 22.904], [2.799, 4.024, 17.199], [6.086, 2.78, 21.088], [0.721, 9.566, 19.239], [7.836, 7.709, 22.904], [4.335, 7.706, 22.902], [7.834, 3.897, 21.378], [3.312, 1.717, 12.809], [6.242, 5.14, 18.495], [6.01, 10.27, 18.713], [7.741, 9.276, 19.305], [2.585, 2.777, 21.083], [4.333, 2.456, 22.902], [3.824, 8.018, 17.45], [7.83, 0.018, 22.852], [9.573, 0.058, 20.893], [0.025, 10.498, 15.045], [0.744, 4.948, 13.092], [0.838, 2.456, 22.902], [2.581, 0.053, 20.892], [2.425, 0.217, 18.83], [10.11, 6.571, 17.413], [4.234, 9.221, 19.239], [0.968, 3.025, 17.256], [2.321, 7.102, 18.3], [1.222, 1.707, 18.795], [2.438, 9.586, 17.114], [0.836, 9.144, 21.376], [9.584, 8.032, 21.088], [6.08, 0.057, 20.892], [0.832, 0.015, 22.845], [4.335, 3.895, 21.375], [2.582, 5.303, 20.891], [7.952, 3.05, 15.352], [5.652, 9.214, 16.965], [6.086, 6.558, 22.477], [6.079, 5.306, 20.89], [2.836, 5.304, 18.782], [7.875, 3.985, 19.215], [9.611, 3.847, 17.48], [4.336, 0.015, 22.848], [6.032, 3.368, 17.402], [6.086, 8.031, 21.089], [9.593, 1.238, 17.128], [9.573, 5.307, 20.891], [4.266, 2.555, 16.869], [1.985, 10.491, 15.441], [9.585, 2.782, 21.088], [2.585, 1.308, 22.475], [8.459, 7.149, 16.626], [4.335, 5.264, 22.847], [4.925, 1.867, 15.179], [0.643, 3.658, 15.372], [0.946, 4.43, 19.122], [7.686, 1.781, 12.988], [8.697, 2.913, 12.526], [3.685, 10.272, 14.406], [3.366, 4.345, 12.576], [0.206, 9.572, 13.762], [3.621, 7.557, 15.479], [2.336, 1.68, 16.375], [9.277, 5.54, 14.954], [4.302, 1.169, 13.882], [4.447, 4.173, 19.328], [5.944, 9.55, 14.743], [7.687, 0.368, 15.24], [8.077, 4.622, 15.388], [7.669, 1.766, 14.554], [2.607, 6.77, 13.016], [9.005, 9.2, 16.952], [9.192, 0.024, 15.931], [2.838, 9.336, 12.052]]}, "structure_after_r2SCAN": {"cell_angstrom": [10.5, 10.5, 28.0], "elements": "Si O O O O O O Si O Si O O Si O Si Si O O O O O O O Si O Si Si Si O Si O O Si O Si O O O Si Si O O O O O O Si Si O O O O O O Si Si O O O O O Si Si O O O O Si O Si O Si O Hf Hf O Hf Hf Hf O O Hf Hf O O Hf Hf O Hf O O O O O O O Hf O Hf Hf O O O Hf O O O O O O Hf O O Hf O O O Hf O O O Hf O O O Hf O Hf O O O O O O O Hf Hf O Hf Hf O O O O O Be O O Be O O O Be O Ce O Be Be O O Be Ce", "tags": "000101010101000101100110101010011100000101101001111000110010110010111110122221212221221211212122211112212211221111111222222112211121212112212111111111111111111111", "positions_angstrom": [[4.192, 7.309, 6.218], [10.113, 2.678, 6.894], [5.676, 0.878, 5.096], [5.516, 2.606, 11.818], [7.445, 2.252, 6.601], [4.665, 8.113, 12.865], [2.158, 2.069, 6.372], [5.825, 7.704, 11.833], [2.629, 6.923, 5.99], [2.268, 7.031, 14.532], [1.363, 6.406, 8.318], [1.838, 5.434, 10.719], [7.486, 5.762, 8.552], [6.693, 7.176, 8.439], [5.198, 10.013, 5.915], [8.32, 0.327, 9.752], [8.448, 8.192, 6.351], [7.715, 5.217, 10.021], [7.889, 3.978, 12.318], [10.499, 6.681, 5.951], [5.989, 3.708, 5.228], [3.396, 2.883, 10.431], [2.33, 8.001, 10.384], [3.377, 1.341, 7.168], [9.603, 8.561, 13.213], [1.363, 6.176, 6.691], [0.125, 0.939, 11.636], [5.959, 2.256, 5.978], [7.098, 8.523, 12.437], [1.162, 3.162, 7.054], [6.44, 9.789, 6.936], [1.29, 5.966, 15.198], [2.419, 6.515, 9.645], [9.495, 0.094, 10.819], [8.837, 1.728, 7.198], [5.156, 6.067, 5.858], [8.263, 9.516, 8.754], [6.666, 4.734, 7.598], [5.213, 7.354, 9.056], [0.32, 4.764, 14.614], [4.788, 8.552, 5.312], [5.498, 0.226, 12.866], [4.079, 6.209, 9.606], [4.737, 2.256, 7.078], [6.948, 0.661, 10.583], [1.644, 3.34, 8.61], [6.424, 5.077, 6.004], [6.407, 1.258, 11.998], [10.052, 2.184, 12.416], [7.779, 6.224, 18.56], [1.559, 8.47, 14.175], [8.926, 6.031, 7.869], [8.643, 1.626, 8.806], [3.774, 10.405, 6.584], [3.905, 2.831, 11.954], [7.599, 5.352, 11.635], [4.245, 7.67, 7.815], [7.83, 5.786, 5.503], [5.398, 8.308, 10.366], [1.404, 4.589, 6.367], [7.609, 7.588, 14.716], [8.323, 7.709, 13.219], [8.938, 6.659, 6.358], [8.978, 0.225, 6.586], [0.943, 10.313, 12.538], [2.813, 1.052, 8.665], [8.611, 6.423, 12.295], [2.218, 2.212, 9.609], [1.187, 1.448, 10.536], [2.114, 5.18, 12.288], [6.131, 6.117, 11.81], [8.029, 9.513, 7.144], [4.731, 6.006, 17.951], [9.572, 0.917, 22.422], [4.325, 8.75, 21.321], [0.826, 7.311, 22.845], [6.073, 0.915, 22.422], [7.989, 2.351, 17.344], [9.572, 6.166, 22.42], [7.446, 0.782, 18.461], [2.574, 7.633, 21.028], [7.822, 8.753, 21.324], [2.574, 6.163, 22.418], [4.344, 0.782, 18.272], [0.82, 4.87, 22.787], [0.824, 3.499, 21.319], [9.506, 5.011, 18.757], [7.818, 4.873, 22.794], [9.379, 9.975, 18.593], [7.268, 5.112, 16.444], [7.824, 2.065, 22.848], [2.812, 3.689, 17.159], [6.074, 2.385, 21.032], [0.711, 9.198, 19.179], [7.825, 7.314, 22.848], [4.323, 7.311, 22.846], [7.822, 3.503, 21.322], [3.307, 1.628, 12.823], [6.219, 4.79, 18.44], [6.009, 9.925, 18.689], [7.738, 8.919, 19.24], [2.574, 2.383, 21.027], [4.321, 2.062, 22.846], [3.795, 7.68, 17.418], [7.819, -0.376, 22.796], [9.562, -0.336, 20.837], [0.003, 10.279, 15.013], [0.759, 4.716, 13.027], [0.826, 2.061, 22.846], [2.569, -0.341, 20.836], [2.39, -0.125, 18.797], [10.074, 6.27, 17.382], [4.233, 8.845, 19.175], [0.956, 2.732, 17.211], [2.298, 6.757, 18.228], [1.169, 1.348, 18.724], [2.451, 9.29, 17.053], [0.824, 8.749, 21.32], [9.572, 7.638, 21.033], [6.069, -0.338, 20.836], [0.82, -0.38, 22.789], [4.323, 3.5, 21.319], [2.57, 4.909, 20.835], [7.965, 2.774, 15.322], [5.658, 8.916, 16.882], [6.074, 6.163, 22.421], [6.068, 4.912, 20.834], [2.845, 4.963, 18.733], [7.858, 3.622, 19.15], [9.594, 3.536, 17.412], [4.324, -0.38, 22.792], [6.02, 3.034, 17.322], [6.074, 7.636, 21.033], [9.567, 0.921, 17.101], [9.561, 4.913, 20.835], [4.258, 2.19, 16.869], [1.946, 10.22, 15.411], [9.573, 2.387, 21.033], [2.574, 0.914, 22.419], [8.421, 6.869, 16.639], [4.323, 4.869, 22.791], [4.943, 1.325, 15.226], [0.676, 3.381, 15.323], [0.944, 4.084, 19.039], [7.662, 1.57, 12.977], [8.668, 2.73, 12.551], [3.541, 10.022, 14.215], [3.408, 4.244, 12.582], [0.168, 9.42, 13.697], [3.574, 7.304, 15.427], [2.331, 1.385, 16.337], [9.277, 5.232, 14.894], [4.265, 0.909, 13.811], [4.445, 3.794, 19.261], [5.943, 9.373, 14.736], [7.7, 0.11, 15.216], [8.088, 4.339, 15.367], [7.713, 1.505, 14.522], [2.556, 6.618, 12.961], [9.013, 8.908, 16.9], [9.196, -0.256, 15.923], [2.832, 9.086, 12.138]]}, "run_times": ["melt and quench of 2 cells with the learned potential PET-MAD, 64 runs (162 atoms): 1,854 to 4,591 s each on 4 vCPUs (AMD EPYC, Intel Xeon).", "r²SCAN relaxation, 128 runs (162 atoms): 320 to 6,192 s each on 16 vCPUs (AMD EPYC, Intel Xeon).", "HSE06 single point, 4 runs (162 atoms): 455 to 1,738 s each on 16 vCPUs (AMD EPYC, Intel Xeon)."]}